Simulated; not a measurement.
{"formula": "Y2Zn3Sn3", "space_group": "Pmmm", "property": "band gap", "method": {"name": "HSE06, without phonons or spin–orbit coupling", "program": "dft", "known_error": "In our tests HSE06 closed several narrow gaps, of up to 0.3 eV, and an optical one of 0.75 eV. A zero can also be false where the real crystal has a lower symmetry."}, "notes": ["The remaining notes are on the crystal's structure and ground state.", "r²SCAN puts grey tin, the reference for Sn, about 0.1 eV per atom too far below white tin, the metal (against the real difference in Mehl et al., arXiv:2010.07168). So a metal's formation energy can be about 0.1 eV too high for each Sn atom, as our fit to measured intermetallics also finds, with a wide scatter. That changes its energy above the hull only where elemental Sn is a competing phase."], "values": {"band_gap_eV": 0.0, "band_gap_with_spin_orbit_eV": null}, "structure": {"cell": {"a": 4.431, "b": 4.461, "c": 8.826}, "sites": [["Y", "2q", 0, 0, 0.248], ["Zn", "1e", 0, 0.5, 0], ["Zn", "2t", 0.5, 0.5, 0.2233], ["Sn", "1b", 0.5, 0, 0], ["Sn", "1d", 0.5, 0, 0.5], ["Sn", "1g", 0, 0.5, 0.5]], "relaxed_in": "r²SCAN", "starting_structure": "a guess, made by putting other elements into a known structure and scaling its cell"}, "ground_state": {"method": "r²SCAN", "program": "dft", "energy_above_hull_meV_per_atom": 119, "band_gap_eV": 0.0, "band_gap_with_spin_orbit_eV": 0.0, "magnetic_order": "none"}, "notes_on_the_results": {"notes": ["HSE06 with spin–orbit coupling wasn't run, since so plain a metal would have no gap with it either."]}, "run_times": {"this_property": ["HSE06 single point with band energies (8 atoms, 108 k-points, bands at 10 k-points): 24 s on 16 vCPUs (AMD EPYC)."]}}